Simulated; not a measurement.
{"formula": "Tm2Rh3Ge5", "space_group": "C2/c", "property": "electric field gradients and quadrupole couplings", "method": {"name": "r²SCAN", "program": "our DFT code", "known_error": "In our tests on 74 crystals, 83 quadrupole couplings of various elements lay typically 10% from the measured ones, and within 25% four times in five, though small ones can be far off."}, "notes": ["The gradients are for atoms at rest. Vzz is the tensor's principal value of largest size. A coupling is the size of eQVzz/h, for the isotope's tabulated quadrupole moment Q (Stone, IAEA, INDC(NDS)-0833, 2021). A site's number counts its element's sites in the structure's order.", "In our tests on five metals of lanthanides with 4f in the core, each relaxed in both codes, our DFT code's and VASP's gradients at atoms other than the lanthanide and Pt differed by up to a quarter, and small ones and their asymmetries by more.", "Any hyperfine field from the 4f moments of Tm is left out.", "The remaining notes are on the crystal's structure and ground state.", "Tm is calculated as trivalent, with its 4f electrons held in the core, so their moment and levels are left out. Its PAW file is pslibrary's, regenerated with an added f projector that was set by agreement with VASP."], "caution": "Some of these results are doubtful; see the notes after them.", "structure": {"cell": {"a": 11.566, "b": 11.815, "c": 5.864, "beta": 119.66}, "sites": [["Tm", "8f", 0.227, 0.1362, 0.2268], ["Rh", "4e", 0, 0.5007, 0.25], ["Rh", "8f", 0.1068, 0.1433, 0.6111], ["Ge", "4e", 0, 0.0027, 0.25], ["Ge", "4e", 0, 0.2797, 0.25], ["Ge", "4e", 0, 0.7169, 0.25], ["Ge", "8f", 0.1653, 0.4036, 0.1654]], "relaxed_in": "r²SCAN", "starting_structure": "a calculated one from the Materials Project"}, "values": {"sites": {"Tm": {"Vzz_1e21_V_per_m2": null}, "Rh1": {"Vzz_1e21_V_per_m2": -4.04, "asymmetry": 0.81}, "Rh2": {"Vzz_1e21_V_per_m2": 3.38, "asymmetry": 0.6}, "Ge1": {"Vzz_1e21_V_per_m2": 6.97, "asymmetry": 0.55, "Vzz_axis": "along c", "isotope": "73Ge", "quadrupole_coupling_size_MHz": 33.1, "highest_NQR_line_MHz": 5.37}, "Ge2": {"Vzz_1e21_V_per_m2": 7.68, "asymmetry": 0.51, "Vzz_axis": "at 74° to its shortest bond (to Rh)", "isotope": "73Ge", "quadrupole_coupling_size_MHz": 36.4, "highest_NQR_line_MHz": 5.94}, "Ge3": {"Vzz_1e21_V_per_m2": 9.89, "asymmetry": 0.01, "Vzz_axis": "at 73° to its shortest bond (to Rh)", "isotope": "73Ge", "quadrupole_coupling_size_MHz": 46.8, "highest_NQR_line_MHz": 7.81}, "Ge4": {"Vzz_1e21_V_per_m2": -10.9, "asymmetry": 0.25, "Vzz_axis": "at 22° to its shortest bond (to Rh)", "isotope": "73Ge", "quadrupole_coupling_size_MHz": 51.6, "highest_NQR_line_MHz": 8.56}}}, "ground_state": {"method": "r²SCAN", "program": "our DFT code", "energy_above_hull_meV_per_atom": 21, "magnetic_order_without_4f_moments": "none"}, "notes_on_the_results": {"notes": ["In 10²¹ V/m², Vzz comes out as +3.36 (asymmetry 0.60) at Tm. That isn't given as a value, since the 4f electrons are frozen as a round shell, which leaves out their own gradient.", "By Löwdin's projections, Ge2's p orbital along the axis of Vzz holds 0.84 electrons, and the two across it 0.98 each on average; Ge3's p orbital along the axis of Vzz holds 0.82 electrons, and the two across it 0.99 each on average; Ge4's p orbital along the axis of Vzz holds 1.06 electrons, and the two across it 0.91 each on average. These counts move charge from anions to cations, so they compare only between sites with like neighbours, and to about 0.03 electron. In our tests an imbalance of under 0.2 electron followed the gradient poorly.", "At Rh1 and Rh2, a coarser mesh of k-points may change the gradient by up to a quarter, or by 0.04 × 10²¹ V/m² where it is small.", "Where the asymmetry is near 1, Vzz's sign and axis say little."]}, "run_times": {"this_property": ["Our DFT code, r²SCAN single point with electric field gradients, 2 runs (20 atoms): 32 s (288 k-points) and 71 s (576 k-points) on 16 vCPUs (AMD EPYC).", "Our DFT code, r²SCAN single point (20 atoms, 288 k-points): 55 s on 16 vCPUs (AMD EPYC).", "Together these used 42 vCPU-minutes."]}}